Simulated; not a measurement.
{"formula": "BeTe", "space_group": "P6_3mc", "property": "point defect", "of": {"defect": "Te vacancy"}, "method": {"name": "HSE06 supercell at one k-point, with the atoms held where r²SCAN left them after a search in PBEsol, and corrected for its size", "program": "VASP 6.6.1, with our DFT code for the band gap and the permittivities, and pydefect 0.10.1 for the correction", "known_error": "Seven anion vacancies' levels were 0.5 eV from measured ones on average."}, "notes": ["Charges from +2 to −4 were calculated, in a supercell of 48 atoms whose images lie 10.3 Å apart. There, at one mean-value k-point, away from Γ, VASP relaxed 23 defect structures with PBEsol, and then, with r²SCAN, the best at each charge that the defect held. A relaxation stops, often at its first step in the second functional, once it is predicted to gain under 4 meV more in the first or 8 meV in the second, and that gain is counted. One that runs out of steps may have up to 50 meV left. The size correction (after Kumagai and Oba) uses a static permittivity of 7.9 to 8.3 by axis.", "The remaining notes are on the crystal's structure and ground state.", "The gap in r²SCAN is typically 20 to 30% too narrow, by our tests.", "With spin–orbit coupling a gap in r²SCAN is usually too narrow, so it needn't be nearer the real one than the gap without."], "caution": "Some of these results are doubtful; see the notes after them.", "structure": {"cell": {"a": 3.987, "c": 6.582}, "sites": [["Be", "2b", "1/3", "2/3", 0], ["Te", "2b", "1/3", "2/3", 0.3736]], "relaxed_in": "r²SCAN", "starting_structure": "a calculated one from the Materials Project"}, "values": {"host_band_gap_eV": 2.92, "stable_charges": [2, 1, 0, -2], "further_charges_may_be_stable": true, "transition_levels": [{"charges": "+2/+1", "above_valence_band_eV": 1.21, "below_conduction_band_eV": 1.71}, {"charges": "+1/0", "above_valence_band_eV": 1.32, "below_conduction_band_eV": 1.6}, {"charges": "0/-2", "above_valence_band_eV": 1.99, "below_conduction_band_eV": 0.93}]}, "ground_state": {"method": "r²SCAN", "program": "our DFT code", "energy_above_hull_meV_per_atom": 6, "magnetic_order": "none"}, "notes_on_the_results": {"notes": ["VASP then ran HSE06 on six of the defect's structures and on the perfect cell, with the atoms held. Those are the states that were stable in r²SCAN or might become so, and the hybrid hasn't tested any other charge. The valence-band top is the perfect cell's highest level, moved by r²SCAN's step from its k-point to the true top, and the gap of 2.9 eV is HSE06's by our DFT code. These values leave out spin–orbit coupling, which narrows the ground state's gap by 0.29 eV.", "The study in r²SCAN has these doubts. A charge more negative than −2 would be unusual for this defect, and isn't counted. Whether a charge more negative than −2 is stable isn't known, since that turns on an energy that this method can't give. The hybrid ran only on its structures, so a level beside a charge of −3 isn't settled here either.", "As the Fermi level rises through the gap, the defect's charge seems to go from +2 to +1, then 0, then −2, then −3. (+2/+1) lies 1.21 eV above the valence-band top and 1.71 eV below the conduction-band bottom. (+1/0) lies 1.32 eV above the valence-band top and 1.60 eV below the conduction-band bottom. (0/−2) lies 1.99 eV above the valence-band top and 0.93 eV below the conduction-band bottom. It takes more than one electron at once, but there the charge −1 lies 0.09 eV higher, so near that a negative U isn't shown. (−2/−3) isn't settled, and came out 2.53 eV above the valence-band top and 0.39 eV below the conduction-band bottom.", "Counting from the valence-band top, the study from r²SCAN's energies, in the same gap, has (+2/+1) at 1.09 eV; (+1/0) at 1.26 eV; (0/−2) at 1.99 eV; (−2/−3) at 2.47 eV. Not all of that study's levels are settled.", "At a charge of +2, its 4 nearest Be (at first 2.45 Å away) move about 0.55 Å outwards. At a charge of +1, with one unpaired electron and 70% of the atoms' spin on four Be, its 4 nearest Be (at first 2.45 Å away) move about 0.25 Å outwards. At a charge of 0, its 4 nearest Be (at first 2.45 Å away) move about 0.15 Å inwards. At a charge of −2, one Be atom nearby moves 2.8 Å, into the empty site, and then has 3 Be at 2.04 to 2.39 Å. At a charge of −3, with one unpaired electron and 79% of the atoms' spin on three Be, one Be atom nearby moves 2.8 Å, into the empty site, and then has 3 Be at 2.08 to 2.17 Å.", "At a charge of −3 the defect has more electrons than its kind usually holds. The extra electrons may be trapped on the host's atoms beside it, and no run shows whether they would be lower if trapped far away.", "At a charge of −2 and −3 it has in effect become Be on Te's site beside a vacancy of Be. No barrier to that change was calculated, so a plain vacancy may persist, with other levels. Only the nearest neighbours are listed, so longer bonds may be left out.", "The charge +1 is stable by only 0.06 eV, which is within this method's error, so it may not be stable at all. HSE06 often makes so wide a gap too narrow, by a few tenths of an eV or, in the widest, by over 2 eV, so levels may lie further from one edge or both than is given, and one just inside the true gap may be missed.", "The remaining notes are on the crystal's structure and ground state.", "The crystal lies 6 meV per atom above another structure of this formula, one from the Materials Project in space group F-43m."]}, "run_times": {"this_property": ["Our DFT code, r²SCAN single point (4 atoms, 144 k-points): 3 s on 4 vCPUs (AMD EPYC).", "Our DFT code, HSE06 single point (4 atoms, 144 k-points): 9 s on 16 vCPUs (AMD EPYC).", "Our DFT code, r²SCAN single point with band energies (4 atoms, 320 k-points, bands at 4 k-points): 8 s on 4 vCPUs (AMD EPYC).", "Our DFT code, r²SCAN DFPT Γ-point phonons, permittivity and Born charges with their ground state (4 atoms, 144 k-points, 600-point k-mesh for the density and further k-points of its own for the field's response): 31 s on 4 vCPUs (AMD EPYC).", "pydefect, finite-size charge corrections, 29 runs: 2 to 3 s each on 4 vCPUs, summing to 61 s.", "Its runs, timed or not, include those on the perfect crystal, and the semilocal search for the defect's structures."]}}